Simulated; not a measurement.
{"formula": "AgBS2", "space_group": "R3c", "property": "Seebeck coefficient against doping and temperature", "of": {"carriers": "holes"}, "method": {"name": "Boltzmann equation at a constant relaxation time, on HSE06's bands with spin–orbit coupling, as our own script fitted them to its levels and r²SCAN's", "program": "The DFT code and BoltzTraP2 26.3.1", "known_error": "In our only tests with gaps over 1 eV in r²SCAN, on three oxides and TiCoSb, whose gaps reach 2.2 eV, it fell short of all 14 measured coefficients, typically by a third."}, "notes": ["BoltzTraP2 interpolated the bands from 83 k-points that symmetry leaves distinct, and misses further points near the edges by about 3 meV.", "Each mass is that of one parabolic band with as many holes and the same conductivity or Seebeck coefficient.", "The values without an axis are for grains of all orientations side by side.", "While one sign of carrier conducts, the coefficient depends on how the relaxation time changes with energy, and not on its length. The second set of values has scattering in proportion to the density of states, which in doped crystals missed measurements by more, nearly always falling short, and sometimes had the wrong sign.", "The highest power factor is sought among the dopings of 10¹⁷ to 10²¹ per cm³ that give the coefficient the carriers' own sign, and leave the Fermi level within 0.5 eV of the gap.", "Doping only moves the Fermi level in the static crystal's bands, which is crude at 10²¹ per cm³. Phonon drag and polarons are left out, and whether the crystal can be so doped or so heated isn't calculated.", "The remaining notes are on the crystal's structure and ground state.", "r²SCAN puts Cu's and Ag's filled d levels too high, so such a compound's gap is typically 0.6 to 1.1 eV too narrow, and can close."], "caution": "The crystal's structure or ground state is in some doubt; see the notes after the results.", "structure": {"cell": {"a": 15.517, "c": 7.322}, "sites": [["Ag", "18b", 0.0131, 0.4686, 0], ["B", "18b", 0.021, 0.1208, 0.6265], ["S", "18b", 0.0429, 0.2461, 0.6417], ["S", "18b", 0.131, 0.0229, 0.1217]], "relaxed_in": "r²SCAN", "starting_structure": "a guess, made by putting other elements into another crystal's structure, and relaxing or resizing it with learned potentials"}, "values": {"net_doping_per_cm3": [1e+18, 1e+19, 1e+20, 1e+21], "seebeck_coefficient_microvolt_per_K": {"300 K": [614, 416, 219, 58], "600 K": [683, 485, 287, 101], "900 K": [721, 522, 324, 132]}, "seebeck_coefficient_with_scattering_by_density_of_states_microvolt_per_K": {"300 K": [580, 382, 186, 30], "600 K": [644, 446, 248, 68], "900 K": [683, 484, 286, 97]}, "seebeck_coefficient_by_axis_microvolt_per_K": {"a": {"300 K": [609, 411, 214, 41], "600 K": [668, 469, 271, 78], "900 K": [701, 503, 304, 110]}, "c": {"300 K": [624, 426, 232, 85], "600 K": [712, 514, 317, 132], "900 K": [750, 552, 354, 157]}}, "conductivity_over_relaxation_time_1e18_per_ohm_m_s": {"300 K": [0.011, 0.11, 1.2, 11], "600 K": [0.011, 0.11, 1.1, 9.7], "900 K": [0.0098, 0.098, 0.97, 8.5]}, "conductivity_over_relaxation_time_by_axis_1e18_per_ohm_m_s": {"a": {"300 K": [0.012, 0.12, 1.2, 10], "600 K": [0.011, 0.11, 1.1, 8.3], "900 K": [0.0089, 0.089, 0.87, 6.8]}, "c": {"300 K": [0.01, 0.1, 1.0, 13], "600 K": [0.011, 0.12, 1.2, 13], "900 K": [0.012, 0.12, 1.2, 12]}}, "fermi_level_below_the_valence_band_top_eV": {"300 K": [-0.12, -0.06, 0.0, 0.14], "600 K": [-0.3, -0.18, -0.05, 0.12], "900 K": [-0.49, -0.31, -0.13, 0.1]}, "conductivity_mass_in_electron_masses": {"300 K": [2.5, 2.5, 2.4, 2.6], "600 K": [2.5, 2.5, 2.5, 2.9], "900 K": [2.9, 2.9, 2.9, 3.3]}, "seebeck_mass_in_electron_masses": {"300 K": [2.5, 2.5, 2.4, 2.0], "600 K": [2.2, 2.2, 2.1, 1.8], "900 K": [1.9, 1.9, 1.9, 1.7]}, "highest_power_factor_over_relaxation_time_1e10_W_per_m_K2_s": {"300 K": 6.4, "600 K": 13, "900 K": 16}, "doping_at_that_power_factor_per_cm3": {"300 K": 2e+20, "600 K": 4e+20, "900 K": 5e+20}, "seebeck_coefficient_at_that_power_factor_microvolt_per_K": {"300 K": 151, "600 K": 169, "900 K": 182}, "gap_of_these_bands_eV": 3.01}, "ground_state": {"method": "r²SCAN", "program": "dft", "energy_above_hull_meV_per_atom": 0, "magnetic_order": "none"}, "notes_on_the_results": {"notes": ["The bands are r²SCAN's, corrected by a fit to HSE06's own levels at 36 k-points. Near the edges the fit misses a point that is left out of it by about 1 meV, on average.", "The bands have a gap of 3.01 eV, against a gap of 2.29 eV in r²SCAN with spin–orbit coupling.", "Within 0.3 eV of their top, the valence bands have maxima at Γ (one valley) and at a point near k = (0, 1, 0.1) (2 valleys, in one spin–orbit branch, 0.27 eV lower). Here k is in the reciprocal axes of the conventional cell. Valleys with a barrier of under 15 meV between them count as one. Where the coupling parts the spins, a valley that is named for a point may lie beside it.", "The remaining notes are on the crystal's structure and ground state.", "Only estimates put some other structures of this formula higher, so one may still be lower. They rest partly on stored DFT results in the DFT code's r²SCAN+rVV10, shifted by a fit to the scale of the DFT code's r²SCAN, and partly on a structure that a learned potential relaxed, and DFT didn't."]}, "run_times": {"this_property": ["r²SCAN+SOC single point with band energies, 5 runs (24 atoms, 28 k-points): from 23 s (bands at 6 k-points) to 99 s (bands at 48 k-points) on 16 vCPUs (AMD EPYC), summing to 4.6 min.", "Gaussian-process model of a hybrid's correction to the bands, 3 runs: 1 to 2 s each on 4 vCPUs, summing to 5 s.", "HSE06+SOC single point with band energies, 5 runs (24 atoms, 3×3×3 k-mesh, bands at 6 k-points, light settings): 9.2 to 12 min each on 16 vCPUs (AMD EPYC), summing to 53 min.", "BoltzTraP2, band interpolation and Boltzmann transport (24 atoms, 28 bands, 83 irreducible k-points): 5 s on 4 vCPUs (AMD EPYC).", "BoltzTraP2, band interpolation and search for valleys (24 atoms, 28 bands, 83 irreducible k-points): 3 s on 4 vCPUs (AMD EPYC).", "Together these used 15 vCPU-hours."]}}